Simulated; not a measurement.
{"material": "amorphous Zr₅₉Si₄₁ oxide", "nominal_atomic_percent": {"O": 66.67, "Si": 13.67, "Zr": 19.67}, "how_its_cells_were_made": "The learned potential PET-MAD-S 1.6 cooled 6 melts of about 102 atoms (starting temperature 3800 to 4300 K) at 84 to 94 K/ps, with its pressure corrected to DFT's, to 45% of their starting temperature, and then to 300 K in a few ps. VASP, in r²SCAN+rVV10 without spin, then relaxed each glass's atoms and volume at 0 K. Springs kept the hot anions from pairing. So fast a quench leaves more disorder than a real glass has, and the composition may really crystallise or unmix.", "cell": "Number 4 of 6. One cell's values scatter about the glass's.", "atoms_in_the_cell": {"O": 68, "Si": 14, "Zr": 20}, "structure": {"method": "A learned potential's quench, last relaxed in r²SCAN+rVV10 by our DFT code.", "cubic_cell_side_angstrom": 10.977, "positions_angstrom": {"O": [[10.09, 3.47, 10.46], [7.09, 9.91, 10.48], [4.08, 7.45, 5.81], [0.95, 8.86, 10.3], [9.5, 1.58, 2.52], [1.41, 2.44, 9.24], [2.29, 5.6, 6.17], [6.27, 3.6, 6.25], [4.74, 0.32, 1.11], [7.28, 4.97, 4.09], [6.46, 0.69, 5.63], [2.34, 9.72, 8.1], [10.3, 5.87, 2.57], [6.24, 1.96, 8.5], [3.88, 1.76, 4.97], [9.27, 0.35, 10.75], [4.4, 7.92, 8.75], [7.08, 1.98, 10.82], [10.24, 3.57, 3.96], [1.42, 7.9, 1.51], [3.88, 8.8, 0.29], [2.87, 2.09, 1.47], [0.98, 1.54, 3.68], [4.27, 0.29, 7.49], [1.42, 7.43, 4.38], [3.41, 2.76, 7.76], [7.62, 10.65, 2.34], [5.38, 4.67, 2.33], [1.4, 0.9, 6.4], [10.86, 5.56, 5.5], [0.52, 3.24, 1.73], [6.72, 2.5, 3.31], [10.28, 9.96, 3.59], [8.08, 9.87, 5.1], [0.74, 4.93, 8.49], [9.43, 1.97, 8.59], [6.17, 4.37, 9.88], [4.37, 5.35, 7.62], [2.4, 6.83, 10.07], [5.12, 9.29, 3.21], [6.83, 7.16, 9.65], [8.75, 4.26, 6.08], [8.48, 6.24, 0.17], [2.81, 0.42, 10.41], [9.54, 8.6, 9.02], [9.22, 1.32, 5.22], [9.61, 8.62, 1.29], [4.37, 4.98, 4.81], [0.53, 0.25, 0.92], [0.01, 6.24, 10.9], [10.82, 3.11, 6.61], [0.79, 7.57, 7.01], [9.69, 7.81, 4.7], [8.31, 5.09, 8.54], [6.14, 9.32, 6.94], [3.16, 9.78, 5.41], [3.88, 6.74, 2.91], [2.75, 4.36, 2.73], [8.19, 10.95, 7.53], [6.69, 7.8, 1.25], [4.67, 6.26, 10.86], [7.75, 4.37, 1.6], [2.43, 10.03, 2.87], [10.43, 9.92, 6.33], [6.84, 6.14, 6.42], [0.28, 0.19, 8.69], [2.31, 4.25, 0.04], [4.48, 2.49, 10.42]], "Si": [[1.13, 7.35, 10.94], [9.65, 9.37, 5.0], [7.17, 10.39, 6.4], [10.81, 2.4, 3.03], [10.23, 4.11, 5.46], [4.05, 5.2, 3.22], [3.8, 1.35, 0.36], [7.24, 4.76, 5.7], [2.15, 3.55, 1.46], [6.01, 2.77, 9.91], [3.9, 7.52, 10.23], [3.89, 5.85, 6.14], [1.08, 6.6, 5.77], [6.83, 4.03, 2.88]], "Zr": [[8.36, 8.21, 10.5], [0.35, 9.08, 8.2], [10.26, 1.06, 6.87], [7.75, 0.96, 3.96], [6.4, 5.81, 8.33], [10.89, 1.54, 10.29], [2.45, 4.25, 8.98], [4.12, 9.17, 7.18], [3.46, 8.45, 3.87], [5.0, 2.08, 6.62], [2.42, 0.84, 8.22], [9.89, 4.04, 8.43], [5.94, 9.67, 1.49], [2.42, 0.56, 4.64], [9.63, 10.6, 1.67], [2.15, 9.91, 0.87], [10.76, 7.65, 2.97], [9.76, 4.96, 0.9], [7.72, 0.6, 9.48], [6.48, 5.94, 0.59]]}}, "density": {"method": "The volume that VASP's r²SCAN+rVV10 gave after the learned potential's quench.", "known_error": "It was 4% from the measured density (root mean square) in 45 oxide glasses and dense films.", "g_per_cm3": 4.15}, "thermal_conductivity": {"method": "Calculated by the harmonic theory of Allen and Feldman, in r²SCAN+rVV10 without spin, by our plane-wave PAW DFT code. That relaxed the cell's atoms again at its volume, to 0.003 eV/Å, and found its force constants by perturbation theory, at 500 eV and Γ. They were interpolated to 4×4×4 wavevectors, with the long-ranged forces of the Born charges. A mode's diffusivity sums its couplings to the others by the heat flux, and we gave that sum's delta function a Gaussian's standard deviation of 1.2 meV, which is four spacings of the lower half of the modes. The modes have Bose–Einstein statistics, and the structure is frozen at every temperature. Anharmonicity, the long free paths of sound waves, any electrons' heat and a film's interfaces are left out.", "known_error": "It usually reads low, and it failed its check on films. For about 55 bulk oxide glasses at room temperature, it gave a median 0.8 of the measured value, and 0.65 to 1.1 for eight in ten. About a quarter of those were measured as diffusivities, which we multiplied by our own heat capacities. For 19 oxide and nitride films the median was 0.8 too, but that range was 0.5 to 1.6, and it predicted the changes between one laboratory's films no better than assuming none. In–Zn and In–Ga–Zn oxides read 0.45 to 0.75, and no oxide of Hf or Zr could be checked. Other temperatures are nearly unchecked, and the cold values can be much lower still, as Si₃N₄'s was at 100 K.", "cautions": ["Some of these results are doubtful; see the notes after them."], "at_300_k_w_per_m_k": 0.848, "along_x_y_and_z_at_300_k_w_per_m_k": [0.908, 0.811, 0.826], "by_temperature_w_per_m_k": {"100 K": 0.439, "150 K": 0.6, "200 K": 0.712, "250 K": 0.791, "300 K": 0.848, "400 K": 0.923, "500 K": 0.968, "600 K": 0.995}, "notes_on_the_results": {"cautions": ["In this cell, some interpolated modes away from Γ are imaginary, and are left out."]}}, "dielectric_response": {"method": "Perturbation theory in r²SCAN+rVV10 by our DFT code, on a shifted 2×2×2 mesh, with the ions' part from the harmonic modes at Γ. One soft mode can dominate that part in a cell.", "known_error": "These weren't themselves checked against measurements. In 356 oxide cells both constants were a median 2% above those of a method in VASP, whose static constant erred by about 25% against measured oxides. That one was 1.6 to 1.8 times too high for five of nine films with much La or Zr, and only 0.4 to 0.6 of the four highest measured constants, those of Nb₂O₅, SrTa₂O₆, LaLuO₃ and a bismuth borate.", "electronic_dielectric_constant": 3.58, "static_dielectric_constant": 15.5, "mean_born_charges_e": {"O": -2.19, "Si": 3.53, "Zr": 4.97}}, "run_times": ["r²SCAN+rVV10 relaxation, perturbation theory with a field and Allen–Feldman sums in our DFT code (102 atoms): 493 s on 16 vCPUs (AMD EPYC)."]}